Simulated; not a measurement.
{"material": "HfNi₂Ga on GaN(0001)", "family": "contacts to nitride semiconductors", "design": {"semiconductor": "GaN", "face": "(0001)", "contact": "HfNi2Ga"}, "name": "HfNi₂Ga on GaN(0001)", "semiconductor": "GaN", "semiconductor_face": "(0001)", "contact": "HfNi2Ga", "contact_structure": "relaxed from COD 1523077", "contact_space_group": "Fm-3m", "spin": "none, so any magnetic order is left out", "terminating_element": null, "segregated_element": null, "method": "Periodic cells of alternating semiconductor and contact, each with two interfaces and its own orientation of the contact, which takes the strain. The learned potential PET-MAD chose each cell's endings and arrangement. Our DFT code then relaxed all but the semiconductor's middle in r²SCAN (PAW, 480 eV). A barrier joins r²SCAN's Fermi level to the bulk's HSE06 band edges through the electrostatic potential in that middle, with spin–orbit coupling in the valence edge. It is the named face's, and the interface energy is the mean of that face's and the opposite one's. The interface energy is against the bulk semiconductor and the strained contact, whose strain energy is the learned potential's, at the chemical potentials given, and against the pure element for any added atoms. A relaxation has settled once its forces are under 0.12 eV/Å and the next step promises under 0.03 eV, or once they are under 0.35 eV/Å and two steps have gained under 0.03 eV.", "check_against_measurements": {"summary": "This method failed its comparison with measurements on such contacts. Against published electron barriers of 13 contacts on GaN and AlN, it was 1.16 eV off (root mean square), though studies of n-type and p-type layers differ by more than that among themselves. Within one study, the difference between two contacts was 1.00 eV off, which is worse than the 0.42 eV of predicting none. AlGaN₂, BN, most compounds and interface energies are unchecked. That comparison came before the search was made to favour stoichiometric faces, and a rerun of most of its cases was still worse than predicting none. The calculated gaps of GaN and AlN are 3.15 and 5.61 eV, against a measured 3.43 (Liu et al., MRS Proceedings) and 6.02 (Physical Review B 82, 075208, 2010). So these values are this method's, and aren't known to be a real contact's.", "properties": {}}, "notes": ["on this polar face the barrier is rough, as the potential's slope in the semiconductor's middle is followed in a straight line to the face", "every interface is clean and at 0 K; the search lets the outer 3 to 4 Å of each crystal mix, which for a reactive metal can take up most or all of the contact, as that may be only 11 Å thick", "the search is short and can miss the lowest arrangement, and the barriers have no image lowering or band bending", "the k-mesh is shifted to leave out the zone's centre, so states at a band's very edge aren't sampled; a negative barrier means that the Fermi level lies in the band, and its size is rough", "VASP supplied the band edges' small steps from the k-mesh to the true extrema, and the spin–orbit shift", "the search could add or remove outer atoms, so the element that meets the contact needn't be the one that usually ends this face"], "caution": "Some of these results are doubtful; see the notes after them.", "electron_barrier_eV": 0.17, "hole_barrier_eV": 2.99, "hse06_band_gap_eV": 3.15, "interface_energy_J_per_m2": 0.74, "values_are": "means over the cells", "cells_without_a_result": 0, "barrier_standard_error_eV": 0.27, "barrier_standard_error_is": "from the 0.27 eV by which such a contact's cells usually scatter", "chemical_potentials_against_the_elements_eV": {"Ga": -0.65, "N": -0.65, "Hf": -0.78, "Ni": -0.39}, "cells": [{"contact_face": "(111)", "contact_strains_percent": [-1.0, -1.0], "area_angstrom2": 61.6, "formula": "Ga71Hf22N62Ni32", "electron_barrier_eV": 0.17, "hole_barrier_eV": 2.99, "interface_energy_J_per_m2": 0.74, "rough_electron_barrier_at_the_opposite_face_eV": 1.42, "depth_of_the_deepest_atom_whose_bonding_differs_from_the_bulks_angstrom": 5.1, "k_mesh": [4, 4, 1], "largest_force_eV_per_angstrom": 0.158, "relaxation_settled": true, "thickest_mixed_layer_angstrom": 1.8, "contact_atoms": 70, "contact_atoms_over_3.6_angstrom_from_the_semiconductors": 48, "structure_from_the_learned_potential": {"lattice_angstrom": [[-1.594, 8.284, 0.0], [-6.377, -5.523, 0.0], [-2.427, -4.949, 38.638]], "species": ["Ni", "Ni", "Ni", "Ga", "Ga", "Ga", "Ni", "Ga", "Ni", "Ni", "Ni", "Ni", "Hf", "Hf", "Hf", "Hf", "N", "N", "N", "N", "N", "N", "N", "Ga", "Ga", "Ga", "Ga", "Ga", "Ga", "N", "N", "N", "N", "N", "N", "N", "Ga", "Ga", "Ga", "Ga", "Ga", "Ga", "Ga", "N", "N", "N", "N", "N", "N", "N", "Ga", "Ga", "Ga", "Ga", "Ga", "Ga", "Ga", "N", "N", "N", "N", "N", "N", "N", "Ga", "Ga", "Ga", "Ga", "Ga", "Ga", "Ga", "N", "N", "N", "N", "N", "N", "N", "Ga", "Ga", "Ga", "Ga", "Ga", "Ga", "Ga", "N", "N", "N", "N", "N", "N", "N", "Ga", "Ga", "Ga", "Ga", "Ga", "Ga", "Ga", "N", "N", "N", "N", "N", "N", "N", "Ga", "Ga", "Ga", "Ga", "Ga", "Ga", "Ga", "Ga", "Ga", "Ga", "N", "N", "N", "Ga", "N", "N", "N", "Ga", "Ga", "Ga", "Hf", "N", "N", "N", "N", "Hf", "N", "N", "Hf", "Ni", "N", "Hf", "Hf", "Hf", "Ni", "Ni", "Ni", "Ni", "Ga", "Ga", "Ga", "Ga", "Ni", "Ni", "Ni", "Hf", "Hf", "Hf", "Hf", "Ni", "Ni", "Ni", "Ni", "Ga", "Ga", "Ga", "Ga", "Ni", "Ni", "Ni", "Ni", "Hf", "Hf", "Hf", "Hf", "Ni", "Ni", "Ni", "Ni", "Ga", "Ga", "Ga", "Ga", "Ni", "Ni", "Ni", "Ni", "Hf", "Hf", "Hf", "Hf"], "cartesian_positions_angstrom": [[-1.99, 2.929, -15.482], [-5.186, 0.098, -15.186], [-5.997, 4.289, -14.612], [-2.809, 0.651, -14.399], [-6.755, 1.928, -14.336], [-3.58, 4.759, -14.217], [-2.809, 7.053, -14.224], [-5.995, -2.148, -14.297], [-3.653, -1.674, -13.598], [-1.142, 5.176, -13.653], [-4.385, 2.489, -13.624], [-0.414, 1.026, -13.579], [-1.952, 2.876, -12.716], [-4.997, 0.271, -12.432], [-6.207, 3.877, -12.056], [-1.605, -0.92, -11.551], [-3.391, 0.065, -10.958], [-7.803, 2.892, -10.968], [-3.133, 5.514, -10.77], [-4.855, 2.823, -10.762], [-6.289, -0.01, -10.734], [-4.735, -2.837, -10.681], [-1.639, 2.768, -10.665], [-1.568, 4.676, -10.085], [-3.27, 1.832, -10.064], [-6.448, -3.677, -9.993], [-6.42, 1.805, -10.001], [-4.738, -1.026, -9.963], [-4.616, 4.698, -9.933], [-3.215, 1.832, -8.142], [-1.58, 4.612, -8.136], [-6.382, -3.681, -8.094], [-6.389, 1.844, -8.101], [-4.768, -0.938, -8.074], [-4.752, 4.602, -8.049], [-1.592, -0.906, -8.096], [-1.617, 2.777, -7.477], [-3.13, -0.023, -7.47], [-3.153, 5.598, -7.462], [-0.058, -0.022, -7.462], [-6.375, -0.008, -7.45], [-4.785, 2.754, -7.441], [-4.777, -2.782, -7.428], [-4.782, -2.762, -5.499], [-6.377, -0.001, -5.513], [-3.194, 0.007, -5.509], [-4.783, 2.757, -5.508], [0.009, 0.006, -5.505], [-1.598, 2.76, -5.529], [-3.18, 5.519, -5.503], [-6.38, -3.684, -4.868], [-1.596, 4.6, -4.867], [-4.777, -0.914, -4.867], [-6.381, 1.844, -4.866], [-1.593, -0.918, -4.875], [-3.187, 1.837, -4.867], [-4.771, 4.603, -4.868], [-6.377, -3.682, -2.917], [-1.594, 4.602, -2.917], [-4.783, -0.92, -2.917], [-6.377, 1.841, -2.917], [-1.594, -0.92, -2.917], [-3.188, 1.841, -2.917], [-4.783, 4.602, -2.917], [-4.783, -2.761, -2.277], [-6.377, 0.0, -2.277], [-3.188, 0.0, -2.277], [-4.783, 2.761, -2.277], [0.0, 0.0, -2.277], [-1.594, 2.761, -2.277], [-3.188, 5.522, -2.277], [-4.783, -2.761, -0.32], [-6.377, 0.0, -0.32], [-3.188, 0.0, -0.32], [-4.783, 2.761, -0.32], [0.0, 0.0, -0.32], [-1.594, 2.761, -0.32], [-3.188, 5.522, -0.32], [-6.377, -3.682, 0.32], [-1.594, 4.602, 0.32], [-4.783, -0.92, 0.32], [-6.377, 1.841, 0.32], [-1.594, -0.92, 0.32], [-3.188, 1.841, 0.32], [-4.783, 4.602, 0.32], [-6.377, -3.682, 2.277], [-1.594, 4.602, 2.277], [-4.783, -0.92, 2.277], [-6.377, 1.841, 2.277], [-1.594, -0.92, 2.277], [-3.188, 1.841, 2.277], [-4.783, 4.602, 2.277], [-4.783, -2.761, 2.917], [-6.377, 0.0, 2.917], [-3.188, 0.0, 2.917], [-4.783, 2.761, 2.917], [0.0, 0.0, 2.917], [-1.594, 2.761, 2.917], [-3.188, 5.522, 2.917], [-4.785, -2.75, 4.909], [-6.391, -0.01, 4.887], [-3.189, -0.03, 4.902], [-4.845, 2.816, 4.793], [-0.022, -0.023, 5.0], [-1.558, 2.757, 4.875], [-3.164, 5.539, 4.914], [-6.359, -3.671, 5.554], [-1.606, 4.577, 5.565], [-4.783, -0.927, 5.579], [-6.339, 1.823, 5.448], [-1.644, -0.938, 5.61], [-3.187, 1.845, 5.417], [-4.769, 4.642, 5.49], [-4.109, 2.549, 7.382], [-5.952, -0.324, 7.709], [-4.579, -3.356, 8.365], [-6.303, -3.82, 7.564], [-4.565, 4.504, 7.445], [-1.466, 4.566, 7.568], [-7.816, 2.558, 7.86], [-6.091, 1.722, 7.61], [-1.577, -0.99, 7.8], [-3.066, 1.971, 8.879], [-1.374, 2.822, 8.449], [-3.068, 5.376, 8.406], [-2.64, 0.1, 9.088], [-5.136, 1.979, 9.884], [-4.366, -0.152, 9.981], [-0.612, 3.113, 10.168], [-6.008, 4.01, 10.058], [-3.17, 5.126, 10.371], [-6.032, -0.841, 11.016], [-6.804, 1.084, 10.684], [-1.497, 0.09, 10.829], [-6.248, -4.047, 11.086], [-2.076, 3.743, 11.468], [-4.187, 2.332, 11.738], [-4.629, 4.416, 11.715], [-2.239, 6.569, 11.551], [-3.405, 0.35, 11.912], [-6.014, 1.906, 12.526], [-4.413, -1.989, 12.912], [-1.233, 0.635, 13.101], [-6.855, -2.432, 13.356], [-2.88, 2.63, 13.62], [-5.236, -4.253, 13.75], [-5.924, -0.171, 13.755], [-2.214, -1.544, 13.899], [-3.57, 0.331, 14.715], [-1.392, 7.198, 14.268], [-4.511, 4.523, 14.653], [-1.202, 0.966, 15.507], [-4.636, -2.002, 15.509], [-1.95, 4.813, 15.076], [-5.337, 2.162, 15.238], [-6.084, -0.058, 16.351], [-3.015, 2.706, 16.251], [-5.188, -4.327, 16.425], [-2.045, -1.508, 16.327], [-0.461, 3.077, 17.319], [-3.643, 0.295, 17.225], [-1.308, 7.23, 17.091], [-4.481, 4.52, 17.19], [-1.275, 0.716, 18.145], [-4.438, -1.976, 18.188], [-2.077, 4.923, 17.587], [-5.265, 2.151, 17.813], [-1.967, -1.608, 18.99], [-5.236, -4.36, 19.0], [-2.881, 2.691, 18.862], [-6.158, -0.099, 18.909], [-0.461, 3.028, 19.927], [-3.635, 0.302, 19.794], [-1.287, 7.221, 20.138], [-4.467, 4.459, 20.025], [-1.278, 0.726, 20.795], [-4.42, -1.985, 20.707], [-2.068, 4.906, 20.788], [-5.234, 2.127, 20.654], [-2.053, -1.553, 21.718], [-5.263, -4.273, 21.634], [-2.835, 2.575, 21.376], [-6.017, -0.206, 21.445], [-4.384, 4.275, 22.593], [-1.1, 7.112, 22.635], [-3.74, 0.41, 22.521], [-0.539, 3.118, 22.523]]}, "structure_relaxed_in_r2scan": {"lattice_angstrom": [[-1.594, 8.284, 0.0], [-6.377, -5.523, 0.0], [-2.368, -4.955, 38.628]], "species": ["Ni", "Ni", "Ni", "Ga", "Ga", "Ga", "Ni", "Ga", "Ni", "Ni", "Ni", "Ni", "Hf", "Hf", "Hf", "Hf", "N", "N", "N", "N", "N", "N", "N", "Ga", "Ga", "Ga", "Ga", "Ga", "Ga", "N", "N", "N", "N", "N", "N", "N", "Ga", "Ga", "Ga", "Ga", "Ga", "Ga", "Ga", "N", "N", "N", "N", "N", "N", "N", "Ga", "Ga", "Ga", "Ga", "Ga", "Ga", "Ga", "N", "N", "N", "N", "N", "N", "N", "Ga", "Ga", "Ga", "Ga", "Ga", "Ga", "Ga", "N", "N", "N", "N", "N", "N", "N", "Ga", "Ga", "Ga", "Ga", "Ga", "Ga", "Ga", "N", "N", "N", "N", "N", "N", "N", "Ga", "Ga", "Ga", "Ga", "Ga", "Ga", "Ga", "N", "N", "N", "N", "N", "N", "N", "Ga", "Ga", "Ga", "Ga", "Ga", "Ga", "Ga", "Ga", "Ga", "Ga", "N", "N", "N", "Ga", "N", "N", "N", "Ga", "Ga", "Ga", "Hf", "N", "N", "N", "N", "Hf", "N", "N", "Hf", "Ni", "N", "Hf", "Hf", "Hf", "Ni", "Ni", "Ni", "Ni", "Ga", "Ga", "Ga", "Ga", "Ni", "Ni", "Ni", "Hf", "Hf", "Hf", "Hf", "Ni", "Ni", "Ni", "Ni", "Ga", "Ga", "Ga", "Ga", "Ni", "Ni", "Ni", "Ni", "Hf", "Hf", "Hf", "Hf", "Ni", "Ni", "Ni", "Ni", "Ga", "Ga", "Ga", "Ga", "Ni", "Ni", "Ni", "Ni", "Hf", "Hf", "Hf", "Hf"], "cartesian_positions_angstrom": [[-2.074, 2.981, -15.419], [-5.234, 0.118, -15.165], [-6.027, 4.291, -14.672], [-2.827, 0.653, -14.4], [-6.798, 1.94, -14.35], [-3.625, 4.759, -14.332], [-2.836, 7.05, -14.233], [-6.017, -2.146, -14.305], [-3.665, -1.691, -13.597], [-1.2, 5.172, -13.701], [-4.404, 2.453, -13.686], [-0.443, 1.032, -13.572], [-1.986, 2.896, -12.73], [-5.006, 0.265, -12.459], [-6.196, 3.865, -12.084], [-1.598, -0.921, -11.554], [-3.39, 0.039, -10.95], [-7.804, 2.888, -10.961], [-3.143, 5.518, -10.768], [-4.86, 2.833, -10.694], [-6.293, -0.002, -10.727], [-4.732, -2.839, -10.685], [-1.637, 2.761, -10.682], [-1.569, 4.675, -10.104], [-3.272, 1.825, -10.086], [-6.442, -3.679, -10.013], [-6.42, 1.813, -9.999], [-4.745, -1.024, -9.977], [-4.63, 4.689, -9.932], [-3.212, 1.828, -8.141], [-1.584, 4.606, -8.135], [-6.38, -3.682, -8.096], [-6.394, 1.842, -8.081], [-4.773, -0.938, -8.074], [-4.756, 4.607, -8.036], [-1.592, -0.906, -8.072], [-1.616, 2.77, -7.489], [-3.137, -0.023, -7.478], [-3.154, 5.593, -7.469], [-0.056, -0.021, -7.465], [-6.38, -0.01, -7.458], [-4.784, 2.752, -7.455], [-4.779, -2.779, -7.435], [-4.783, -2.763, -5.495], [-6.378, -0.003, -5.509], [-3.196, 0.006, -5.501], [-4.782, 2.757, -5.507], [0.009, 0.008, -5.494], [-1.599, 2.76, -5.528], [-3.18, 5.517, -5.494], [-6.381, -3.683, -4.874], [-1.597, 4.598, -4.874], [-4.779, -0.915, -4.873], [-6.38, 1.842, -4.874], [-1.594, -0.918, -4.885], [-3.189, 1.837, -4.874], [-4.773, 4.602, -4.876], [-6.377, -3.682, -2.917], [-1.594, 4.602, -2.917], [-4.783, -0.92, -2.917], [-6.377, 1.841, -2.917], [-1.594, -0.92, -2.917], [-3.188, 1.841, -2.917], [-4.783, 4.602, -2.917], [-4.783, -2.761, -2.277], [-6.377, 0.0, -2.277], [-3.188, 0.0, -2.277], [-4.783, 2.761, -2.277], [0.0, 0.0, -2.277], [-1.594, 2.761, -2.277], [-3.188, 5.522, -2.277], [-4.783, -2.761, -0.32], [-6.377, 0.0, -0.32], [-3.188, 0.0, -0.32], [-4.783, 2.761, -0.32], [0.0, 0.0, -0.32], [-1.594, 2.761, -0.32], [-3.188, 5.522, -0.32], [-6.377, -3.682, 0.32], [-1.594, 4.602, 0.32], [-4.783, -0.92, 0.32], [-6.377, 1.841, 0.32], [-1.594, -0.92, 0.32], [-3.188, 1.841, 0.32], [-4.783, 4.602, 0.32], [-6.377, -3.682, 2.277], [-1.594, 4.602, 2.277], [-4.783, -0.92, 2.277], [-6.377, 1.841, 2.277], [-1.594, -0.92, 2.277], [-3.188, 1.841, 2.277], [-4.783, 4.602, 2.277], [-4.783, -2.761, 2.917], [-6.377, 0.0, 2.917], [-3.188, 0.0, 2.917], [-4.783, 2.761, 2.917], [0.0, 0.0, 2.917], [-1.594, 2.761, 2.917], [-3.188, 5.522, 2.917], [-4.779, -2.742, 4.906], [-6.395, -0.003, 4.856], [-3.19, -0.03, 4.89], [-4.837, 2.812, 4.782], [-0.019, -0.023, 4.976], [-1.546, 2.762, 4.872], [-3.149, 5.526, 4.909], [-6.352, -3.676, 5.554], [-1.571, 4.581, 5.596], [-4.803, -0.908, 5.614], [-6.334, 1.817, 5.452], [-1.644, -0.949, 5.609], [-3.174, 1.842, 5.411], [-4.761, 4.639, 5.479], [-4.102, 2.548, 7.379], [-5.814, -0.302, 7.801], [-4.561, -3.531, 8.372], [-6.296, -3.828, 7.562], [-4.55, 4.497, 7.431], [-1.389, 4.557, 7.596], [-7.834, 2.531, 7.856], [-6.092, 1.744, 7.54], [-1.576, -1.023, 7.718], [-3.11, 1.934, 8.87], [-1.396, 2.795, 8.47], [-3.036, 5.356, 8.4], [-2.747, 0.039, 9.003], [-5.235, 1.917, 9.839], [-4.659, -0.292, 9.538], [-0.664, 3.04, 10.192], [-6.104, 3.905, 10.043], [-3.254, 5.064, 10.328], [-6.075, -0.902, 11.011], [-6.887, 1.034, 10.666], [-1.634, -0.003, 10.7], [-6.372, -4.144, 11.088], [-2.128, 3.725, 11.49], [-4.286, 2.218, 11.66], [-4.693, 4.332, 11.691], [-2.326, 6.497, 11.509], [-3.433, 0.315, 11.946], [-6.077, 1.832, 12.495], [-4.433, -2.049, 12.83], [-1.336, 0.673, 13.15], [-6.869, -2.453, 13.361], [-2.878, 2.62, 13.632], [-5.271, -4.28, 13.718], [-5.903, -0.205, 13.751], [-2.258, -1.536, 13.878], [-3.589, 0.347, 14.702], [-1.445, 7.217, 14.142], [-4.48, 4.488, 14.555], [-1.227, 0.915, 15.53], [-4.632, -2.046, 15.473], [-1.952, 4.859, 15.008], [-5.395, 2.148, 15.203], [-6.069, -0.11, 16.336], [-3.031, 2.718, 16.179], [-5.261, -4.335, 16.465], [-2.053, -1.57, 16.312], [-0.472, 3.074, 17.277], [-3.65, 0.301, 17.195], [-1.298, 7.192, 17.116], [-4.493, 4.484, 17.144], [-1.231, 0.695, 18.128], [-4.418, -1.976, 18.085], [-2.072, 4.895, 17.577], [-5.28, 2.144, 17.824], [-2.0, -1.618, 18.966], [-5.221, -4.319, 19.011], [-2.884, 2.67, 18.805], [-6.117, -0.129, 18.897], [-0.495, 3.056, 19.892], [-3.622, 0.312, 19.777], [-1.262, 7.216, 20.063], [-4.443, 4.447, 20.048], [-1.264, 0.728, 20.769], [-4.428, -1.99, 20.696], [-2.066, 4.907, 20.733], [-5.232, 2.126, 20.602], [-2.036, -1.554, 21.661], [-5.242, -4.286, 21.606], [-2.857, 2.594, 21.321], [-6.039, -0.198, 21.439], [-4.378, 4.303, 22.595], [-1.11, 7.148, 22.612], [-3.715, 0.423, 22.47], [-0.541, 3.089, 22.469]]}}], "notes_on_the_results": {"known_limit": "This design's search didn't favour stoichiometric faces.", "notes": ["in cell 1 one or more of the contact's atoms have at least four N neighbours, as in their nitride, which the mixed layer's thickness can miss; the barrier is that of this reacted interface", "the chemical potentials given are in the middle of the range that the two crystals allow; the search could add or remove atoms at those, as if from a reservoir, and the interface energy includes what that gained; had the two crystals been their only source, with pure elements left over, the same cells would give about 2.4 J/m², or less if those elements reacted in turn", "at electron barriers under 0.29 eV the Fermi level is inside r²SCAN's own conduction band, whose electrons may hold the barrier up", "in its cell the two crystals have mixed, so the interface isn't abrupt: the barrier there is that of the mixed layer found, and not of the contact's own crystal and face, and the interface energy includes the heat of that reaction, as far as this thin cell and short search let it go"]}, "run_times": ["structure search with the learned potential PET-MAD (187 atoms): 882 s on 16 vCPUs (AMD EPYC).", "r²SCAN relaxation in our DFT code (187 atoms): 666 s on 16 vCPUs (AMD EPYC).", "r²SCAN single point in our DFT code (187 atoms): 1,331 s on 16 vCPUs (AMD EPYC)."]}